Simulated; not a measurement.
{"formula": "AgPdO(PO4)", "space_group": "P-1", "property": "band gap", "method": {"name": "HSE06, without phonons or spin–orbit coupling", "program": "dft", "known_error": "In our one test on a magnet of a 4d or 5d metal HSE06's gap was about 2 eV wider than the measured one, and in 44 magnetic insulators of 3d metals it missed by 0.7 eV on average."}, "notes": ["Whether the gap is direct is judged in the zone of the magnetic cell, which is twice as large as the crystal's primitive cell and folds its bands.", "The remaining notes are on the crystal's structure and ground state.", "r²SCAN can choose the wrong magnetic order, or give one to a crystal that really has none."], "caution": "Some of these results are doubtful; see the notes after them.", "values": {"band_gap_eV": 0.64, "gap_type": "indirect", "least_direct_gap_eV": 0.68, "sizes_of_the_largest_moments_within_atomic_spheres_μB": {"Pd": 0.75, "O": 0.29}}, "structure": {"cell": {"a": 5.337, "b": 5.7, "c": 7.068, "alpha": 105.01, "beta": 105.74, "gamma": 103.17}, "sites": [["Ag", "2i", 0.3351, 0.6615, 0.2672], ["Pd", "1a", 0, 0, 0], ["Pd", "1b", 0, 0, 0.5], ["P", "2i", 0.3239, 0.6989, 0.7619], ["O", "2i", 0.1035, 0.6916, 0.871], ["O", "2i", 0.1202, 0.9361, 0.2655], ["O", "2i", 0.2633, 0.4266, 0.6145], ["O", "2i", 0.3219, 0.8918, 0.6453], ["O", "2i", 0.3878, 0.2295, 0.0675]], "relaxed_in": "r²SCAN", "starting_structure": "a calculated one from the Alexandria database"}, "ground_state": {"method": "r²SCAN", "program": "dft", "energy_above_hull_meV_per_atom": 44, "band_gap_eV": 0.26, "magnetic_order": "antiferromagnetic"}, "notes_on_the_results": {"notes": ["HSE06 can hold up moments and open a false gap in a compound of a 4d or 5d metal that is really a metal, as many ruthenates and molybdates are.", "The remaining notes are on the crystal's structure and ground state.", "The crystal's relaxation began in space group C2/c with 16 atoms in the primitive cell, and didn't keep that symmetry."]}, "run_times": {"this_property": ["HSE06 single point with band energies, 3 runs (32 atoms, 24 k-points, spin-polarised): from 2.1 min (bands at 6 k-points) to 2.5 min (bands at 14 k-points) on 16 vCPUs (AMD EPYC), summing to 7.1 min.", "PBEsol+U single point, 2 runs (32 atoms, 8 k-points, spin-polarised): 13 to 19 s each on 4 vCPUs (AMD EPYC).", "PBEsol+U search for the lowest filling of the orbitals (32 atoms, 8 k-points, spin-polarised, light settings): 25 s on 4 vCPUs (AMD EPYC).", "Together these used 2.0 vCPU-hours."]}}